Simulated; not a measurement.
{"step": "AlBrCl2* → AlCl2* + Br*", "face": "γ-TiAl(110)", "about": "Part of a network of reactions for the thermal atomic layer deposition of TiAl on itself. The slab was cut from the crystal at rev-vdW-DF2's lattice (a = 2.808, c = 4.064 Å), and is 8.4 Å thick, with its lowest 57% of atoms held and Al outermost. Its indices are those of the usual four-atom cell, whose a is √2 times that one. In rev-vdW-DF2 it had the lowest surface energy, by only 1 to 3%, of 8 endings of 5 low-index faces that aren't polar, each in its smallest cell, at chemical potentials midway between those of the film's equilibria with its two neighbouring solids. In rev-vdW-DF2's tests of this slab with Cl, CO and an adatom, a finer k-mesh than the energies' moved an energy of adsorption by up to 0.02 eV (1.3%), a wider cell (where the site was the same) by 0.02 eV (1.4%), and more held layers by 0.09 eV (6.0%), where the percentages are of those energies' mean size. The film is taken to be this form of the crystal, though it may grow in another, or be amorphous. The clean slab has no moment in rev-vdW-DF2, but r²SCAN+rVV10 has a magnetic state that is 5 meV an atom lower, which isn't used.", "method": "Plane-wave PAW DFT in our DFT code. rev-vdW-DF2 made the structures and vibrations, from starts that learned potentials proposed, and r²SCAN+rVV10, optB88-vdW and RPBE are single points on those structures. optB88-vdW is close kin to rev-vdW-DF2, so their agreement shows little, and RPBE has no dispersion, so it binds large fragments too weakly. A star marks what is adsorbed. Each fragment is alone in its cell on a clean face, where a film that grows is crowded and rough. Energies are electronic, with no zero-point energy unless they say so. The slab is Al48Ti36, with its lowest 48 atoms held, in a cell of 1.37 nm² by 25 Å, with a dipole correction. Its k-mesh is 2×2 shifted for structures and 3×3 for energies, which are extrapolated from a Gaussian smearing of 0.2 eV. Each energy had a search for lower electronic states. rev-vdW-DF2's also tested for a magnet, and the other methods have spin only where it found one. Wavenumbers are with the slab held still, so by the reduced mass the stretch of a bond to one of its atoms is too low, by up to about half where that atom is much the lighter. Reactants and products are each at their lowest found, and apart, from runs that aren't among those timed here. Free molecules and solids were relaxed in rev-vdW-DF2 too, in cells and meshes of their own, and each method has one cutoff for them and the slab. Atoms count as bonded within 1.22 times the sum of their covalent radii plus 0.1 Å, and hollows of different stacking aren't told apart.", "search": "The learned potential PET-MAD began 18 scans and 40 guesses with the bonds half made, and refined the lowest, which it also tried at 24 other places. Another learned potential climbed from 32 copies of the lowest tops. DFT tried 2 of the lowest paths, and a lower one may exist. Moves between sites and conformers are taken to be faster than the step. One calculator jumped between all these structures, which is the likely cause of any warning on its trajectory's energy.", "known_errors": ["Against 15 barriers of small molecules on Ru, Rh, Ir and NiAl, derived from measurements (three are those of functionals that match molecular beams, one of them RPBE), the mean absolute error was 0.41 eV (46% of the mean size) in rev-vdW-DF2, 0.50 (55%) in r²SCAN+rVV10, 0.35 (39%) in optB88-vdW and 0.16 (18%) in RPBE. On average rev-vdW-DF2 put the 7 from the gas 0.56 eV (77%) too low, the 5 splittings on the surface 0.29 eV (31%) too low and the 3 recombinations 0.28 eV (22%) too high. In rev-vdW-DF2, 29 differences between them of over 0.2 eV (0.87 on average) were 58% off, and 86% had the right sign. So rev-vdW-DF2 missed our pass mark (0.2 eV and 25%, with differences under 50% off and 85% right in sign). RPBE met it. Trends between faces are barely tested. No measured case had a halogen, a precursor or a large ligand, or was on Mo or a silicide.", "In all 26 whole reactions that were checked against tabulated enthalpies (of metal halides, carbonyls and RuO₄), all four methods put the way from the gaseous precursor to the film too far uphill, by a mean 1.6 to 1.9 eV a molecule (47% to 57% of the mean size). Their spread doesn't show this error, and how it's shared among the steps is unknown.", "A random 162 steps were searched again on PET-MAD alone, about three times as hard and from another seed. In rev-vdW-DF2 its top was over 0.1 eV lower (about 14% of a typical barrier) in 24, and that much higher in 11. Only 10 of the lower ones were converged saddles that lead to the products, and those were at most 0.5 eV lower.", "As a test of the program alone, VASP made r²SCAN+rVV10 single points on the same structures for 1099 steps of smaller fragments without spin. Its barriers differed from our DFT code's by a mean 0.004 eV (0.6% of their mean size), and by at most 0.03."], "outcome": "The top is a saddle that was converged on DFT's forces, with a negative curvature along its mode. DFT relaxations from its two sides gave the structures before and after it. Those could stop at 0.05 eV/Å, so either may be a shelf and no true minimum.", "top_above_the_reactants_eV": {"rev-vdW-DF2": 0.13, "r²SCAN+rVV10": 0.17, "optB88-vdW": 0.15, "RPBE": 0.16, "range": "0.04 eV, 26% of their mean size (0.04 eV without RPBE)"}, "top_above_the_free_molecule_eV": {"rev-vdW-DF2": -1.91, "r²SCAN+rVV10": -1.99, "optB88-vdW": -1.89, "RPBE": -1.07, "range": "0.92 eV, 54% of their mean size (0.10 eV without RPBE)", "signs": "agree"}, "reaction_energy_eV": {"rev-vdW-DF2": 0.1, "r²SCAN+rVV10": 0.14, "optB88-vdW": 0.12, "RPBE": 0.05, "range": "0.09 eV, 88% of their mean size (0.04 eV without RPBE)", "signs": "agree"}, "rates": {"about": "By transition-state theory, at kT/h over the highest in free energy of the top and the two sides, with no tunnelling, diffusion or count of equivalent paths. Where two fragments meet, a constant is per site, and is to be multiplied by both coverages. The adsorbate's atoms vibrate harmonically on a rigid slab, with imaginary modes and those under 50 cm⁻¹ raised to that, which understates the entropy of what is loosely bound.", "°C": [200, 300, 400], "forward": {"rev-vdW-DF2_zero_point_change_to_the_top_eV": -0.01, "rev-vdW-DF2_prefactor_over_the_top_at_300_°C_per_s": "4.1e+12", "log10_rate_constant_per_s": {"rev-vdW-DF2": [11.3, 11.5, 11.7], "r²SCAN+rVV10": [10.9, 11.2, 11.4], "optB88-vdW": [11.1, 11.4, 11.6], "RPBE": [11.0, 11.3, 11.5], "range": [0.4, 0.3, 0.3], "range_without_RPBE": [0.4, 0.3, 0.3]}}, "backward": {"rev-vdW-DF2_zero_point_change_to_the_top_eV": 0.0, "rev-vdW-DF2_prefactor_over_the_top_at_300_°C_per_s": "9.0e+11", "log10_rate_constant_per_s": {"rev-vdW-DF2": [11.6, 11.6, 11.7], "r²SCAN+rVV10": [11.6, 11.7, 11.7], "optB88-vdW": [11.6, 11.7, 11.7], "RPBE": [10.8, 11.0, 11.2], "range": [0.8, 0.7, 0.5], "range_without_RPBE": [0.0, 0.1, 0.0]}}, "from_the_gas": {"about": "Of an ideal gas that is trapped at every collision, and then either leaves or takes this step, on 15 sites a nm².", "collisions_per_site_and_s_at_10_Pa": [6100.0, 5500.0, 5100.0], "log10_chance_per_collision": {"rev-vdW-DF2": [0.0, 0.0, 0.0], "r²SCAN+rVV10": [0.0, 0.0, 0.0], "optB88-vdW": [0.0, 0.0, 0.0], "RPBE": [0.0, 0.0, 0.0], "range": [0.0, 0.0, 0.0], "range_without_RPBE": [0.0, 0.0, 0.0]}}}, "in_rev-vdW-DF2": {"apart": {"AlBrCl2*": "Al to 4 Al and 1 Ti; Cl to 1 Al (×2)", "AlCl2*": "Al to 4 Al and 1 Ti; Cl to 1 Al (×2)", "Br*": "Br to 2 Al"}, "along_the_path": {"before": {"eV_against_the_top_on_the_structures_mesh": -0.08, "parting_Al1–Br2_Å": 2.56, "bonded": "Al to 4 Al and 1 Ti; Br to 1 Al; Cl to 1 Al (×2)"}, "top": {"eV_against_the_top_on_the_structures_mesh": 0.0, "parting_Al1–Br2_Å": 3.06, "bonded": "Al to 4 Al and 1 Ti; Br to 2 Al; Cl to 1 Al (×2)"}, "after": {"eV_against_the_top_on_the_structures_mesh": -0.07, "parting_Al1–Br2_Å": 3.67, "bonded": "Al to 4 Al and 1 Ti; Br to 2 Al; Cl to 1 Al (×2)"}}, "at_the_top": {"bonds_to_the_slab_Å": {"Al1–Ti(s)": [2.6], "Al1–Al(s)": [2.79, 2.82, 2.86, 2.95], "Br2–Al(s)": [2.49, 3.01], "Cl3–Al(s)": [2.61], "Cl4–Al(s)": [2.63]}, "own_bonds_Å": {"Al1–Cl3": 2.24, "Al1–Cl4": 2.24}, "bader_charge_e": -1.46, "bader_charges_e": {"Al1": 0.99, "Br2": -0.75, "Cl3": -0.85, "Cl4": -0.85}, "work_function_eV": {"clean": 4.29, "with_it": 4.77}, "d_band_centre_of_the_bonded_atoms_when_clean_eV": 1.13, "largest_move_of_a_slab_atom_Å": 0.14, "wavenumbers_cm-1": "48i 38 45 77 91 115 122 139 168 188 382 411", "structure_Å": "Al1 0.00 0.00 1.34; Br2 -1.87 -2.20 2.35; Cl3 1.62 -0.87 2.61; Cl4 -1.24 1.38 2.60; Ti(s) 0.03 0.12 -1.26; Al(s) 2.12 1.53 -0.03; Al(s) -2.06 1.55 0.10; Al(s) 2.18 -1.28 0.09; Al(s) -2.12 -1.27 0.05; Al(s) -1.99 -4.09 0.00"}}, "notes": ["No barrier was sought between the gas and its adsorbed state."], "run_times": ["a search for a fragment's poses with the learned potential PET-MAD (88 atoms): 291 s on 16 vCPUs (AMD EPYC).", "a search for a step's saddles with the learned potential PET-MAD (88 atoms): 1,164 s on 16 vCPUs (Intel Xeon).", "rev-vdW-DF2 search for a saddle and its ends in our DFT code, with the learned potential PET-MAD choosing the steps, 2 runs (88 atoms): 403 to 789 s each on 16 vCPUs (Intel Xeon).", "rev-vdW-DF2 relaxation of a slab in our DFT code (84 atoms): 24 s on 16 vCPUs (AMD EPYC).", "rev-vdW-DF2 single point on a slab in our DFT code, with a search for lower electronic states, 3 runs (84 to 88 atoms): 22 to 289 s each on 16 vCPUs (AMD EPYC).", "r²SCAN+rVV10 single point on a slab in our DFT code, with a search for lower electronic states, 2 runs (84 to 88 atoms): 85 to 126 s each on 16 vCPUs (AMD EPYC).", "optB88-vdW single point on a slab in our DFT code, with a search for lower electronic states, 2 runs (84 to 88 atoms): 35 to 54 s each on 16 vCPUs (AMD EPYC, Intel Xeon).", "RPBE single point on a slab in our DFT code, with a search for lower electronic states, 2 runs (84 to 88 atoms): 26 to 44 s each on 16 vCPUs (AMD EPYC, Intel Xeon).", "searches for saddles and their ends with a learned potential, and not DFT (88 atoms): 37 s on one shared H100.", "rev-vdW-DF2 force constants of an adsorbate by finite differences in our DFT code (88 atoms): 296 s on 16 vCPUs (AMD EPYC)."]}